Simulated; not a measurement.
{"formula": "Ba4Sr", "space_group": "I4/m", "property": "relaxed structure and formation energy", "method": {"name": "r²SCAN", "program": "dft", "known_error": "On alloys and other crystals with few anions or none in our tests, it missed measured formation enthalpies by 0.05 eV per atom and volumes by 1.5% on average. Its competing phases and elements may have used any of our builds. Put on one zero, their energies agreed within 0.13 meV per atom in nine of ten, but about one magnetic run in fifty ended in another state."}, "notes": ["A learned potential took the relaxation's first steps, and DFT finished it. No distortion of lower symmetry was looked for, except any that an order of spins or orbitals brings, so the crystal may be unstable against one.", "The hull is built from a list of measured and predicted phases of these elements, in the same method. Most of those were relaxed by a learned potential and then loosely by DFT, which in a few left the potential's cell as it was.", "The states at the Fermi level are averaged over about 0.1 eV.", "The formation energy is relative to bcc Ba and fcc Sr (ferromagnetic in r²SCAN, unlike the real metal; the moments lower that metal by about 8 meV per Sr atom)."], "caution": "Some of these results are doubtful; see the notes after them.", "structure": {"cell": {"a": 9.765, "c": 6.823}, "sites": [["Ba", "8h", 0.1997, 0.3977, 0], ["Sr", "2a", 0, 0, 0]], "relaxed_in": "r²SCAN", "before_relaxation": {"source": "a calculated one from the Alexandria database", "space_group": "I4/m", "cell": {"a": 9.991, "c": 6.221}, "sites": [["Ba", "8h", 0.2006, 0.3996, 0], ["Sr", "2a", 0, 0, 0]]}}, "values": {"formation_energy_eV_per_atom": 0.001, "energy_above_hull_meV_per_atom": 22, "cohesive_energy_eV_per_atom": 1.99, "band_gap_eV": 0.0, "states_at_fermi_level_per_eV_per_atom": 0.82, "unenhanced_sommerfeld_coefficient_mJ_per_K2_per_mol_of_atoms": 1.94, "density_g_per_cm3": 3.25, "volume_Å3_per_atom": 65.07, "magnetic_order": "ferromagnetic", "kind_of_order_is_decided_in_this_method": true, "net_moment_μB_per_formula_unit": 0.1, "dimensions_of_bonding": 3, "is_polar": false, "nearest_neighbours_Å": {"Ba–Sr": 4.35}, "neighbours": {"Ba": "3 Sr (1 at 4.35 and 2 at 4.61 Å) and 9 Ba (3 at 4.38, 2 at 4.58 and 4 at 4.61 Å) [cuboctahedron]", "Sr": "12 Ba (4 at 4.35 and 8 at 4.61 Å) [cuboctahedron]"}, "lowest_mixture_of_other_formulas": [{"formula": "Ba13Sr2", "space_group": "P-1", "share_of_atoms": 0.918, "formation_energy_eV_per_atom": -0.022, "structure_is_from": "Alexandria"}, {"formula": "BaSr17", "space_group": "C2/m", "share_of_atoms": 0.082, "formation_energy_eV_per_atom": -0.006, "structure_is_by_analogy": true}], "energy_above_that_mixture_meV_per_atom": 22}, "notes_on_the_results": {"notes": ["In a separate calculation of its elastic constants at 0 K, a strain lowered the structure's energy, so it came out mechanically unstable. These values are for it undistorted.", "Another structure of this formula, one from Alexandria in space group R-3m, lies 8 meV per atom below the crystal. That structure has a formation energy of −0.006 eV per atom and 63.1 Å³ per atom, and is listed with 5 atoms in its primitive cell. On its own mesh of k-points, that structure's gap is zero in r²SCAN.", "DFT often gives a metal weak moments that the real one lacks, so this one's may not be real."]}, "run_times": {"relaxation_and_ground_state": ["The learned potential PET-MAD, first guess at the structure, which DFT may not use (5 atoms): 14 s on 4 vCPUs (AMD EPYC).", "r²SCAN single point, 8 runs: from 6 s (5 atoms, 96 k-points, light settings) to 64 s (5 atoms, 96 k-points, spin-polarised, light settings) on 4 vCPUs, summing to 3.8 min.", "r²SCAN single point (10 atoms, 48 k-points, spin-polarised, light settings): 14 s on 16 vCPUs (AMD EPYC).", "r²SCAN relaxation, 6 runs (5 atoms): from 5 s (160 k-points, 2 steps) to 26 s (160 k-points, spin-polarised, 2 steps) on 16 vCPUs (AMD EPYC), summing to 1.7 min.", "r²SCAN single point with band energies (5 atoms, 320 k-points, bands at 107 k-points, spin-polarised): 19 s on 16 vCPUs (AMD EPYC).", "Together these used 52 vCPU-minutes."]}}